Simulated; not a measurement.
{"formula": "CoMn2O6", "space_group": "C2/m", "property": "band gap and magnetic moments under pressure", "method": {"name": "r²SCAN+U+rVV10 (U = 2.3 eV on Co and 1.7 eV on Mn), from cells of slightly less and more volume with the shape and atoms relaxed, at 0 K", "program": "dft", "known_error": "In our tests of r²SCAN on nine mostly stiff crystals without moments, the gap's dE/d ln V was on average 1.0 eV from the measured one and its dE/dP 7 meV per GPa, though a soft crystal's error per GPa can be many times that, and those tests say nothing of a magnet's slopes."}, "notes": ["Its molecules, chains or layers are only weakly bound to one another, so the modulus, and any slope per GPa, is rough.", "The remaining notes are on the crystal's structure and ground state.", "In our tests on oxides, the gap in r²SCAN with a U missed measured ones by 0.5 eV on average, and was about as often too wide as too narrow.", "r²SCAN+U+rVV10 can choose the wrong magnetic order, or give one to a crystal that really has none."], "caution": "The crystal's structure or ground state is in some doubt; see the notes after the results.", "values": {"gap_slope_with_pressure_meV_per_GPa": -46.3, "gap_slope_with_log_volume_eV": 2.14, "least_direct_gap_slope_with_log_volume_eV": 1.23, "log_moment_slope_with_log_volume": 0.16, "hydrostatic_bulk_modulus_GPa": 46.2}, "structure": {"cell": {"a": 12.002, "b": 2.852, "c": 5.5, "beta": 100.34}, "sites": [["Co", "2a", 0, 0, 0], ["Mn", "4i", 0.3341, 0, 0.6689], ["O", "4i", 0.1577, 0, 0.1003], ["O", "4i", 0.1737, 0, 0.5622], ["O", "4i", 0.4931, 0, 0.774]], "relaxed_in": "r²SCAN+U+rVV10 (U = 2.3 eV on Co and 1.7 eV on Mn)", "starting_structure": "a calculated one from the Alexandria database"}, "ground_state": {"method": "r²SCAN+U+rVV10", "program": "dft", "energy_above_hull_meV_per_atom": 120, "band_gap_eV": 1.48, "magnetic_order": "ferromagnetic", "kind_of_order_is_decided_in_this_method": false}, "notes_on_the_results": {"notes": ["With 2% less and more volume (steps of 0.02 in ln V), and the shape and atoms relaxed, in the same magnetic order, the pressure changes by +1.05 and −0.80 GPa, which is a bulk modulus of 46.2 GPa. Each 1% of volume changes a by 0.48%, b by 0.06% and c by 0.61%, and the angles too.", "The r²SCAN+U+rVV10 gap changes by −43 meV when squeezed and by +42 meV when stretched, so dE/d ln V is 2.14 eV and dE/dP is −46.3 meV per GPa.", "The least direct gap changes by −25 meV when squeezed and by +24 meV when stretched, so its dE/d ln V is 1.23 eV and its dE/dP is −26.6 meV per GPa.", "The integral of the spin density's size, which is 0.89 μB per atom, changes by −0.32% when squeezed and by +0.31% when stretched, so d ln m/d ln V is 0.16. The net moment doesn't change.", "The remaining notes are on the crystal's structure and ground state.", "The magnetic order is undecided, since the lowest states are too close to rank with confidence.", "The gap depends on the order: in r²SCAN+U+rVV10 and on the same k-points, another state, with opposed spins and no net moment, has a gap that is 0.30 eV wider."]}, "run_times": {"this_property": ["r²SCAN+U+rVV10 relaxation in a fixed cell, 9 runs (9 atoms, 450 k-points, spin-polarised): from 12 s (2 steps) to 29 s (4 steps) on 16 vCPUs, summing to 3.1 min.", "r²SCAN+U+rVV10 single point with band energies, 3 runs (9 atoms, 450 k-points, bands at 91 k-points, spin-polarised): 12 to 15 s each on 16 vCPUs (AMD EPYC), summing to 40 s.", "Together these used 61 vCPU-minutes."]}}